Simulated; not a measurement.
{"formula": "Ba3Sn2P4", "space_group": "C2/c", "property": "Mössbauer parameters", "of": {"nucleus": "119Sn"}, "method": {"name": "r²SCAN+rVV10", "program": "dft", "known_error": "In our tests its isomer shifts missed 27 measured ones by 0.12 mm/s on average, and its splittings were typically a quarter off, and too large for tin(II)."}, "notes": ["The parameters are for atoms at rest. Velocities are for the γ ray of 23.87 keV. The splitting has the sign of eQVzz, for the excited level's tabulated quadrupole moment Q of −132 mb (Stone, IAEA, INDC(NDS)-0833, 2021).", "The isomer shift is against CaSnO₃ or SnO₂, from the density at the nucleus by a straight line that is fitted to the measured shifts of 27 sites. How well it ranks similar crystals hasn't been tested.", "Spin–orbit coupling is left out, which can move the gradients at and beside Sn. In our tests it moved some heavy elements' by next to nothing, and Bi's in Bi₂Se₃ by over half.", "Where the asymmetry is near 1, the signs and Vzz's axis say little."], "caution": "The crystal's structure or ground state is in some doubt; see the notes after the results.", "structure": {"cell": {"a": 15.941, "b": 8.82, "c": 8.134, "beta": 91.07}, "sites": [["Ba", "4e", 0, 0.0179, 0.25], ["Ba", "8f", 0.1284, 0.4047, 0.8824], ["Sn", "8f", 0.1827, 0.1434, 0.5131], ["P", "8f", 0.0473, 0.2745, 0.5129], ["P", "8f", 0.2186, 0.0754, 0.8223]], "relaxed_in": "r²SCAN+rVV10", "starting_structure": "a calculated one from the Alexandria database"}, "values": {"sites": {"Sn": {"isomer_shift_mm_per_s": 1.8, "quadrupole_splitting_mm_per_s": -1.19, "Vzz_1e21_V_per_m2": 12.6, "asymmetry": 0.94, "Vzz_axis": "at 81° to its shortest bond (to P)"}}}, "ground_state": {"method": "r²SCAN+rVV10", "program": "dft", "energy_above_hull_meV_per_atom": 98, "magnetic_order": "none"}, "notes_on_the_results": {"notes": ["By Löwdin's projections, Sn's valence shell holds 1.26 s and 2.35 p electrons, of which the p orbital along the axis of Vzz holds 0.73 electrons, and the two across it 0.81 each on average. These counts move charge from anions to cations, so they compare only between sites with like neighbours, and to about 0.03 electron. In our tests an imbalance of under 0.2 electron followed the gradient poorly. In a few test crystals an s electron was worth about +3.6 mm/s of shift, and a p electron −0.4.", "The remaining notes are on the crystal's structure and ground state.", "The crystal lies 98 meV per atom above another structure of this formula, a measured one (COD 2101314) in space group P2_1/c.", "In r²SCAN+rVV10, a gap as narrow as this crystal's is often half the real one, or less."]}, "run_times": {"this_property": ["r²SCAN+rVV10 single point with electric field gradients (18 atoms, 80 k-points): 15 s on 16 vCPUs (AMD EPYC).", "r²SCAN+rVV10 single point (18 atoms, 80 k-points): 23 s on 16 vCPUs (AMD EPYC).", "Together these used 10 vCPU-minutes."]}}